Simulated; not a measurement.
{"title": "The residual resistivity of NiSi (MnP type) with Zr on sites of Si, 6.2 for each 100 of all its sites, which is 12% of its Si sites", "composition, at.%": {"Ni": 50.0, "Si": 43.8, "Zr": 6.2}, "the perfect crystal": "NiSi (MnP type), Pnma (62)", "series": ["The residual resistivity of NiSi (MnP type) with Zr on sites of Si", "The residual resistivity of NiSi (MnP type) with defects, about 6 for each 100 of all the crystal's sites", "The residual resistivity of silicides with Zr on sites of Si, about 6 for each 100 of all the crystal's sites"], "method": "The Kubo–Greenwood formula, summed by our own script on the levels and velocities of plane-wave PAW DFT in VASP 6.6.1, in r²SCAN, PBEsol and LDA, all on structures that PBEsol relaxed at 400 eV on 2×2×2 k-points. Each method has one self-consistent run on each cell, on 8 other inequivalent k-points, at 400 eV, with a Gaussian smearing of 0.1 eV and the PBE PAW datasets Si, Ni and Zr_sv. These cells have no spin, since PBEsol, begun with parallel moments, had kept none over 0.15 μB by the end of its relaxation, though its iterations can lose weak ones. A periodic cell conducts perfectly by itself, so each one's conductivity, as a mean over directions, was summed with an added scattering rate η of 0.1 to 0.5 eV (a Lorentzian's half width), and fitted to 1/(ρ + aη) + cη. The result is the cells' mean ρ, and the extrapolation is our own. The atoms are at rest, so it leaves out phonons, as well as grain boundaries, surfaces, spin–orbit coupling and localisation beyond the cell.", "structures found by": "Three supercells of different shapes each had 96 Ni and 96 Si sites. In each, 12 random Si atoms were replaced by Zr. Each cell was shaken and relaxed on the learned potential PET-MAD, and PBEsol then relaxed its atoms and its cell. The disorder is frozen in, and wasn't annealed. We didn't calculate whether the crystal would hold so much, or would hold it in this form, so a real film may instead have other defects, clusters or a second phase.", "our tests": "We compared about 680 of our results with about 3 defects for each 100 sites, in PBEsol, with the dilute limit by another method and program, which they needn't match exactly. In hosts with ample carriers, about 530 defects with no spin gave a median of 0.99 times that limit, with four fifths between 0.78 and 1.22 times, and all between 0.3 and 2.5. Another 70 weak scatterers, whose limit is under 5 µΩ·cm, gave 0.8 to 2.3 times, and 34 that were run with spin 0.2 to 1.9. In semimetals and other hosts with few carriers, 46 gave 0.1 to 3.3 times. That leaves out the cases that we call unresolved and ten whose guests lay in another place, and no larger amount was compared. The functionals share these errors, so their spread is no bound on them.", "lab check": "This method narrowly passed its lab check on crystals. r²SCAN (or PBEsol, for three with moments) was off by a factor of 1.32 on average, where our limit for passing is 1.35, against the measured residual resistivities of 21 crystals with 2 to 26% of vacancies or solutes. It gave 0.6 to 1.3 times the measured value, but 3.5 times for one nitride whose perfect crystal is unstable. It put in the right order all ten pairs that differ only in amount, and whose measured values differ by over 20%. None had interstitials or exchanged atoms, and none was of NiAl, TiN, Ru, Mo, Rh or Ir.", "doubts": ["Some of these results are doubtful; see the notes after them."], "results": {"r²SCAN": {"the residual resistivity, in µΩ·cm": 171, "the same from each cell alone, µΩ·cm": [176, 179, 157], "the same from η of 0.2 to 0.6 eV, µΩ·cm": 173, "the same for the perfect crystal, which should give zero, µΩ·cm": 0.9, "states at the Fermi level, per eV and atom": 0.32, "the perfect crystal's states there": 0.26}, "PBEsol": {"the residual resistivity, in µΩ·cm": 163, "the same from each cell alone, µΩ·cm": [169, 171, 151], "the same from η of 0.2 to 0.6 eV, µΩ·cm": 165, "the same for the perfect crystal, which should give zero, µΩ·cm": 1.0, "states at the Fermi level, per eV and atom": 0.34, "the perfect crystal's states there": 0.27}, "LDA": {"the residual resistivity, in µΩ·cm": 161, "the same from each cell alone, µΩ·cm": [166, 169, 149], "the same from η of 0.2 to 0.6 eV, µΩ·cm": 163, "the same for the perfect crystal, which should give zero, µΩ·cm": 0.9, "states at the Fermi level, per eV and atom": 0.34, "the perfect crystal's states there": 0.27}}, "the methods' range, as % of their mean": 6, "the resistivity over the number of defects for each 100 of all the sites, µΩ·cm": {"r²SCAN": 27, "PBEsol": 26, "LDA": 26}, "each element's rough share of the states at the Fermi level within the atoms' spheres, in r²SCAN, %": {"Ni": 75, "Si": 14, "Zr": 11}, "the relaxed cells, in PBEsol": {"density, g/cm³": 6.4, "the perfect crystal's density, g/cm³": 6.09, "swelling over the perfect crystal with as many sites, % by volume (unsure by 0.5 points or more)": 3.8, "the largest principal strain of any cell against the perfect crystal, at equal volumes, % (unsure by up to 2 points)": 3.6, "rms move of the atoms from their sites, Å": 0.31, "shortest and typical distance from an atom of the first element to the nearest of the second, Å": {"Zr–Zr": [2.95, 3.23], "Zr–Si": [2.7, 2.82], "Zr–Ni": [2.4, 2.52], "Si–Si": [2.44, 2.65], "Si–Ni": [2.15, 2.26], "Ni–Ni": [2.34, 2.54]}}, "the first cell": {"vectors, Å": [[0.0, 6.744, -10.976], [-10.654, -6.702, -5.463], [-10.678, 6.725, 5.476]], "atoms, Å": [["Si", -15.07, 1.09, -4.91], ["Si", -14.83, 2.25, -2.17], ["Si", -11.52, 2.7, -0.47], ["Si", -12.44, 1.12, -3.16], ["Si", -14.81, 1.36, 0.7], ["Si", -11.8, 9.12, -5.74], ["Si", -12.23, 7.7, -8.6], ["Si", -14.26, 6.07, -7.9], ["Si", -11.53, 5.69, -5.79], ["Si", -12.26, 4.3, -8.96], ["Si", -14.94, 4.26, -5.35], ["Si", -14.3, 5.71, -2.03], ["Si", -12.28, 4.04, -2.89], ["Si", -15.39, 3.91, 0.63], ["Si", -3.77, -1.05, -2.19], ["Si", -12.32, 4.43, 2.34], ["Si", -15.1, 7.43, -5.17], ["Si", -3.84, 2.58, -7.79], ["Si", -11.74, 9.07, -0.34], ["Si", -9.76, -2.24, -4.85], ["Si", -9.02, -0.56, -2.39], ["Si", -6.23, 5.96, -11.39], ["Si", -7.32, -2.33, -3.35], ["Si", -9.63, 0.81, -10.68], ["Si", -8.93, 2.58, -7.84], ["Si", -6.22, 2.54, -5.82], ["Si", -6.98, 0.83, -8.79], ["Si", -9.77, 0.87, -5.24], ["Si", -8.73, 2.33, -2.32], ["Si", -6.19, 2.54, -0.43], ["Si", -6.84, 1.0, -3.18], ["Si", -9.62, 0.92, 0.45], ["Si", -8.91, 9.1, -7.71], ["Si", -6.95, 7.52, -8.54], ["Si", -9.68, 4.34, -10.55], ["Si", -9.0, 5.81, -7.78], ["Si", -6.33, 6.05, -5.89], ["Si", -7.06, 4.23, -8.68], ["Si", -9.64, 4.15, -5.01], ["Si", -8.92, 5.89, -2.1], ["Si", -6.21, 5.93, -0.37], ["Si", -9.48, 4.1, 0.36], ["Si", -8.69, 5.84, 3.3], ["Si", -17.21, 5.55, -11.32], ["Si", -6.9, 4.2, 2.51], ["Si", -9.97, 7.48, -4.87], ["Si", -8.85, 9.23, -2.12], ["Si", -17.09, 2.73, -6.02], ["Si", -7.08, 7.48, -2.98], ["Si", -9.75, 7.41, 0.61], ["Si", -19.66, 2.89, -2.27], ["Si", -17.17, 2.37, -0.45], ["Si", -9.86, 10.68, -4.95], ["Si", -19.93, 5.72, -7.9], ["Si", -16.92, 5.65, -5.95], ["Si", -4.43, 0.78, -4.93], ["Si", -3.44, 2.59, -1.99], ["Si", -4.39, 0.83, 0.61], ["Si", -14.24, 2.59, -13.07], ["Si", -11.44, 2.6, -11.79], ["Si", -12.35, 0.85, -14.52], ["Si", -4.51, 4.24, -10.78], ["Si", -3.5, 5.7, -7.82], ["Si", -11.67, -0.9, -11.52], ["Si", -1.85, 3.91, -8.74], ["Si", -4.43, 4.34, -4.9], ["Si", -14.28, -0.69, -7.71], ["Si", -11.72, -0.6, -5.9], ["Si", -12.36, -2.32, -8.5], ["Si", -14.99, -2.45, -4.86], ["Si", -14.04, -0.65, -2.2], ["Si", -11.57, 6.15, -11.45], ["Si", -12.36, -2.3, -3.35], ["Si", -14.81, 1.01, -10.62], ["Si", -14.2, 2.56, -8.03], ["Si", -11.63, 2.57, -6.03], ["Si", -12.35, 0.9, -8.76], ["Si", -9.9, 0.96, -15.31], ["Si", -6.28, 2.42, -11.57], ["Si", -18.04, 7.31, -8.93], ["Si", -9.84, -2.36, -10.53], ["Si", -8.88, -0.68, -7.88], ["Si", -6.3, -0.77, -5.96], ["Si", -17.77, 4.24, -3.17], ["Ni", -15.8, 0.35, -1.13], ["Ni", -13.33, 2.74, -4.5], ["Ni", -10.67, 2.46, -3.85], ["Ni", -13.21, 1.14, -0.98], ["Ni", -16.25, 7.33, -7.27], ["Ni", -13.08, 2.68, 1.15], ["Ni", -10.56, 2.59, 1.69], ["Ni", -13.09, 7.27, -6.31], ["Ni", -15.68, 4.27, -7.49], ["Ni", -13.26, 6.22, -10.01], ["Ni", -10.67, 6.01, -9.27], ["Ni", -13.17, 4.27, -6.75], ["Ni", -16.13, 4.15, -1.63], ["Ni", -13.33, 5.42, -4.37], ["Ni", -10.69, 5.67, -3.58], ["Ni", -13.65, 3.79, -0.96], ["Ni", -5.66, 4.24, -12.81], ["Ni", -13.87, 5.51, 0.96], ["Ni", -10.41, 5.49, 1.83], ["Ni", -13.07, 11.1, -6.41], ["Ni", -5.31, 0.86, -7.2], ["Ni", -13.82, 9.31, -4.71], ["Ni", -10.64, 9.19, -3.57], ["Ni", -13.5, 7.67, -0.93], ["Ni", -10.61, 4.57, -12.74], ["Ni", -8.05, -0.5, -4.51], ["Ni", -5.54, -0.87, -3.76], ["Ni", -8.03, 4.76, -12.02], ["Ni", -10.62, 0.87, -7.32], ["Ni", -8.02, 2.58, -10.08], ["Ni", -5.51, 2.56, -9.36], ["Ni", -7.89, 0.92, -6.63], ["Ni", -10.6, 1.06, -1.73], ["Ni", -8.16, 2.27, -4.58], ["Ni", -5.05, 2.49, -3.62], ["Ni", -7.82, 0.77, -0.95], ["Ni", -10.62, 7.52, -7.08], ["Ni", -7.9, 2.5, 1.1], ["Ni", -5.34, 2.52, 1.86], ["Ni", -8.19, 7.38, -6.45], ["Ni", -10.63, 4.19, -7.3], ["Ni", -8.0, 5.99, -9.85], ["Ni", -5.35, 5.76, -9.28], ["Ni", -7.88, 4.22, -6.43], ["Ni", -10.16, 3.93, -1.86], ["Ni", -8.2, 6.15, -4.41], ["Ni", -5.25, 6.23, -3.78], ["Ni", -7.72, 4.15, -1.04], ["Ni", -10.67, 10.48, -7.12], ["Ni", -7.89, 5.67, 1.13], ["Ni", -15.88, -0.75, -3.69], ["Ni", -8.24, 10.82, -6.4], ["Ni", -10.42, 7.66, -1.6], ["Ni", -8.21, 8.9, -4.37], ["Ni", -16.16, 2.23, -9.2], ["Ni", -7.9, 7.54, -0.76], ["Ni", -9.97, 7.64, 2.85], ["Ni", -18.96, 2.76, -4.52], ["Ni", -15.97, 2.99, -3.92], ["Ni", -18.99, 1.05, -0.87], ["Ni", -10.8, 10.7, -1.67], ["Ni", -19.33, 5.92, -10.25], ["Ni", -15.95, 6.43, -9.46], ["Ni", -18.78, 4.35, -6.49], ["Ni", -5.2, 0.86, -1.63], ["Ni", -2.71, 2.85, -4.34], ["Ni", -10.82, -3.83, -9.15], ["Ni", -2.77, 0.67, -0.94], ["Ni", -4.97, 7.31, -7.36], ["Ni", -13.42, -4.1, -4.41], ["Ni", -10.83, -3.92, -3.58], ["Ni", -13.15, 0.79, -12.16], ["Ni", -5.33, 4.29, -7.13], ["Ni", -2.79, 5.76, -9.95], ["Ni", -0.36, 5.57, -9.21], ["Ni", -2.7, 4.09, -6.5], ["Ni", -5.16, 4.29, -1.62], ["Ni", -13.35, -0.81, -9.94], ["Ni", -10.73, -0.68, -9.33], ["Ni", -13.28, -2.27, -6.35], ["Ni", -15.57, 4.46, -12.79], ["Ni", -13.41, -0.57, -4.41], ["Ni", -10.82, -0.49, -3.75], ["Ni", -13.03, 4.33, -12.09], ["Ni", -15.93, 0.96, -7.06], ["Ni", -13.01, 2.51, -10.18], ["Ni", -10.56, 2.5, -9.43], ["Ni", -13.35, 1.04, -6.54], ["Ni", -10.7, 0.72, -12.89], ["Ni", -8.31, -4.08, -4.46], ["Ni", -16.6, 2.37, 1.85], ["Ni", -7.97, 0.3, -12.12], ["Ni", -10.55, -2.06, -7.15], ["Ni", -8.02, -0.87, -9.95], ["Ni", -15.93, 5.75, -3.79], ["Ni", -8.01, -2.28, -6.42], ["Zr", -14.38, 9.23, -7.51], ["Zr", -14.89, 4.27, -10.28], ["Zr", -11.71, 5.62, -0.62], ["Zr", -11.12, 6.11, 4.65], ["Zr", -12.57, 7.56, -3.36], ["Zr", -6.34, 9.17, -6.27], ["Zr", -6.98, 4.21, -3.51], ["Zr", -17.54, 1.12, -3.12], ["Zr", -17.78, 4.32, -8.94], ["Zr", -11.35, -4.31, -6.2], ["Zr", -1.81, 0.69, -3.46], ["Zr", -8.77, 2.57, -12.89]]}, "notes_on_the_results": {"doubts": ["In the relaxation up to 8 of a cell's atoms on sites moved by over 0.6 Å, so many of its defects may have changed their form, and the name says only how they began.", "A cell changed its shape by 4%, which a film's surroundings might not allow."]}, "run_times": ["relaxations with the learned potential PET-MAD, and not DFT, 4 runs (192 atoms): 35 to 1,175 s each on 4 vCPUs (AMD EPYC).", "PBEsol test for moments, in VASP, 4 runs (192 atoms): 892 to 2,406 s each on 32 vCPUs (AMD EPYC).", "PBEsol relaxation, in VASP, 11 runs (192 atoms): 1,299 to 5,326 s each on 32 vCPUs (AMD EPYC, Intel Xeon).", "r²SCAN single point with optical matrix elements, in VASP, 6 runs (192 atoms): 1,381 to 6,815 s each on 32 vCPUs (AMD EPYC, Intel Xeon).", "PBEsol single point with optical matrix elements, in VASP, 6 runs (192 atoms): 1,241 to 3,537 s each on 32 vCPUs (AMD EPYC, Intel Xeon).", "LDA single point with optical matrix elements, in VASP, 6 runs (192 atoms): 884 to 4,567 s each on 32 vCPUs (AMD EPYC, Intel Xeon)."]}